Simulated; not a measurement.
{"material": "amorphous Sn₀.₈Hf₀.₂O₂ on GaN", "family": "amorphous insulators on GaN and silicon carbide", "design": {"channel": "GaN", "host": "Sn", "guest": "Hf", "share": 0.2, "nitrogen": 0}, "what": "one periodic stack of amorphous Sn₀.₈Hf₀.₂O₂ and GaN(0001), with two interfaces", "formula": "Ga120Hf8Sn32H18N120O89", "method": "Quenched from the melt with the learned potential PET-MAD, and partly relaxed in r²SCAN with the channel's inner planes held. The barriers use this stack's line-up, HSE06 edges for the channel, and dielectric-dependent PBE0 edges for the vibrating glass. The channel is two mirrored halves, whose backs are capped with hydrogen and face each other across a gap.", "check_against_measurements": {"summary": "Barriers for holes were compared with 18 photoemission values from three groups, mostly of simple oxides on GaN. A change of insulator within one group's values was 0.63 eV off, against 1.03 eV for predicting no change, but among the metal oxides alone it was hardly better than predicting no change. Barriers for electrons failed the same check (1.6 eV off, no better than no change), and oxynitrides, the interface's own dipole and the other properties are unchecked.", "properties": {"barrier for holes": {"bar": "missed, with an error in a change of 0.63 eV, where 0.5 was allowed and predicting no change gives 1.03", "least_change_taken_as_resolved": "0.65 eV"}}, "failed": {"barrier for electrons": "an error in a change of 1.63 eV, against a bar of 0.50 and 1.60 for predicting no change"}}, "known_limit": "Against 12 measured cases on GaN and SiC, ten of this method's conduction edges were within about 0.8 eV, as often high as low. MgO's was about 3 eV too low, and that of an oxide of Al and Ti 1.5 eV too high. So a change in the barrier for electrons between insulators was no better than predicting none.", "caveats": ["By our own rule, a cell is partly crystallised if its cations' strongest Bragg peak is over half a perfect crystal's. Glassy ones have 0.15 to 0.4 of it, and some lie between.", "The hybrid's gaps of these glasses can miss those of real films by about 2 eV either way. Silica's is 9.9 eV against a measured 8.9 (Afanas'ev and Stesmans, 2000), and MgO's barriers on GaN are 2.3 eV for holes and 0.1 for electrons, against a measured 1.2 and 2.8 (Supardan and colleagues, 2019)."], "quench_ps": 14.1, "partly_crystallised": false, "strongest_bragg_peak_of_the_cations": 0.234, "barriers_ev": {"electrons": -0.668, "holes": 1.116}, "r2scan_gap_at_one_k_point_ev": 1.624, "largest_force_left_ev_angstrom": 0.086, "structure_from_learned_potential": {"lattice_angstrom": [[9.567, 5.524, 0.0], [-9.567, 5.524, 0.0], [0.0, 0.0, 46.603]], "sites_fractional": [["Ga", 0.9974, 0.5007, 0.6028], ["Ga", 0.1669, 0.8364, 0.6007], ["Ga", 0.9983, 0.0022, 0.6008], ["Ga", 0.1646, 0.3336, 0.6009], ["Ga", 0.3315, 0.6652, 0.6014], ["Ga", 0.3328, 0.1662, 0.6029], ["Ga", 0.4972, 0.4991, 0.6001], ["Ga", 0.6673, 0.8324, 0.6032], ["Ga", 0.5009, 0.0014, 0.6024], ["Ga", 0.6653, 0.3356, 0.603], ["Ga", 0.8346, 0.6679, 0.6011], ["Ga", 0.8333, 0.1666, 0.6033], ["N", 0.1657, 0.668, 0.5881], ["N", 0.335, 0.0003, 0.5881], ["N", 0.1672, 0.1675, 0.5881], ["N", 0.3306, 0.4993, 0.5874], ["N", 0.5005, 0.8332, 0.5892], ["N", 0.4974, 0.333, 0.5879], ["N", 0.666, 0.6672, 0.5882], ["N", 0.8299, 0.9991, 0.5882], ["N", 0.6682, 0.1686, 0.5889], ["N", 0.8316, 0.5003, 0.5882], ["N", 0.0006, 0.836, 0.5877], ["N", 0.997, 0.3333, 0.5886], ["Ga", 0.1662, 0.6665, 0.5465], ["Ga", 0.334, 0.0003, 0.5464], ["Ga", 0.1674, 0.1669, 0.5464], ["Ga", 0.3328, 0.4998, 0.5459], ["Ga", 0.5005, 0.8336, 0.5469], ["Ga", 0.4998, 0.3329, 0.5465], ["Ga", 0.6668, 0.6673, 0.5464], ["Ga", 0.8324, 0.9999, 0.5465], ["Ga", 0.6674, 0.1673, 0.547], ["Ga", 0.8329, 0.4996, 0.5466], ["Ga", 1.0, 0.8336, 0.5461], ["Ga", 0.999, 0.3331, 0.5467], ["N", 0.0, 0.5, 0.5326], ["N", 0.1667, 0.8333, 0.5326], ["N", 0.0, 0.0, 0.5326], ["N", 0.1667, 0.3333, 0.5326], ["N", 0.3333, 0.6667, 0.5326], ["N", 0.3333, 0.1667, 0.5326], ["N", 0.5, 0.5, 0.5326], ["N", 0.6667, 0.8333, 0.5326], ["N", 0.5, 0.0, 0.5326], ["N", 0.6667, 0.3333, 0.5326], ["N", 0.8333, 0.6667, 0.5326], ["N", 0.8333, 0.1667, 0.5326], ["Ga", 0.0, 0.5, 0.4906], ["Ga", 0.1667, 0.8333, 0.4906], ["Ga", 0.0, 0.0, 0.4906], ["Ga", 0.1667, 0.3333, 0.4906], ["Ga", 0.3333, 0.6667, 0.4906], ["Ga", 0.3333, 0.1667, 0.4906], ["Ga", 0.5, 0.5, 0.4906], ["Ga", 0.6667, 0.8333, 0.4906], ["Ga", 0.5, 0.0, 0.4906], ["Ga", 0.6667, 0.3333, 0.4906], ["Ga", 0.8333, 0.6667, 0.4906], ["Ga", 0.8333, 0.1667, 0.4906], ["N", 0.1667, 0.6667, 0.4769], ["N", 0.3333, 1.0, 0.4769], ["N", 0.1667, 0.1667, 0.4769], ["N", 0.3333, 0.5, 0.4769], ["N", 0.5, 0.8333, 0.4769], ["N", 0.5, 0.3333, 0.4769], ["N", 0.6667, 0.6667, 0.4769], ["N", 0.8333, 1.0, 0.4769], ["N", 0.6667, 0.1667, 0.4769], ["N", 0.8333, 0.5, 0.4769], ["N", 0.0, 0.8333, 0.4769], ["N", 1.0, 0.3333, 0.4769], ["Ga", 0.1667, 0.6667, 0.4349], ["Ga", 0.3333, 1.0, 0.4349], ["Ga", 0.1667, 0.1667, 0.4349], ["Ga", 0.3333, 0.5, 0.4349], ["Ga", 0.5, 0.8333, 0.4349], ["Ga", 0.5, 0.3333, 0.4349], ["Ga", 0.6667, 0.6667, 0.4349], ["Ga", 0.8333, 1.0, 0.4349], ["Ga", 0.6667, 0.1667, 0.4349], ["Ga", 0.8333, 0.5, 0.4349], ["Ga", 0.0, 0.8333, 0.4349], ["Ga", 1.0, 0.3333, 0.4349], ["N", 0.0, 0.5, 0.4211], ["N", 0.1667, 0.8333, 0.4211], ["N", 0.0, 0.0, 0.4211], ["N", 0.1667, 0.3333, 0.4211], ["N", 0.3333, 0.6667, 0.4211], ["N", 0.3333, 0.1667, 0.4211], ["N", 0.5, 0.5, 0.4211], ["N", 0.6667, 0.8333, 0.4211], ["N", 0.5, 0.0, 0.4211], ["N", 0.6667, 0.3333, 0.4211], ["N", 0.8333, 0.6667, 0.4211], ["N", 0.8333, 0.1667, 0.4211], ["Ga", 0.0, 0.5, 0.3791], ["Ga", 0.1667, 0.8333, 0.3791], ["Ga", 0.0, 0.0, 0.3791], ["Ga", 0.1667, 0.3333, 0.3791], ["Ga", 0.3333, 0.6667, 0.3791], ["Ga", 0.3333, 0.1667, 0.3791], ["Ga", 0.5, 0.5, 0.3791], ["Ga", 0.6667, 0.8333, 0.3791], ["Ga", 0.5, 0.0, 0.3791], ["Ga", 0.6667, 0.3333, 0.3791], ["Ga", 0.8333, 0.6667, 0.3791], ["Ga", 0.8333, 0.1667, 0.3791], ["N", 0.1667, 0.6667, 0.3654], ["N", 0.3333, 1.0, 0.3654], ["N", 0.1667, 0.1667, 0.3654], ["N", 0.3333, 0.5, 0.3654], ["N", 0.5, 0.8333, 0.3654], ["N", 0.5, 0.3333, 0.3654], ["N", 0.6667, 0.6667, 0.3654], ["N", 0.8333, 1.0, 0.3654], ["N", 0.6667, 0.1667, 0.3654], ["N", 0.8333, 0.5, 0.3654], ["N", 0.0, 0.8333, 0.3654], ["N", 1.0, 0.3333, 0.3654], ["H", 0.3333, 1.0, 0.3435], ["H", 0.1667, 0.1667, 0.3435], ["H", 0.3333, 0.5, 0.3435], ["H", 0.5, 0.8333, 0.3435], ["H", 0.6667, 0.6667, 0.3435], ["H", 0.6667, 0.1667, 0.3435], ["H", 0.8333, 0.5, 0.3435], ["H", 0.0, 0.8333, 0.3435], ["H", 1.0, 0.3333, 0.3435], ["Ga", 0.0006, 0.4978, 0.9999], ["Ga", 0.1672, 0.8272, 0.0002], ["Ga", 0.0026, 0.9955, 0.0003], ["Ga", 0.1669, 0.3284, 0.9982], ["Ga", 0.3335, 0.6624, 0.0003], ["Ga", 0.3319, 0.16, 0.0015], ["Ga", 0.4981, 0.4939, 0.9999], ["Ga", 0.6661, 0.8288, 0.9997], ["Ga", 0.5017, 0.9981, 0.0002], ["Ga", 0.6694, 0.3327, 0.0005], ["Ga", 0.8343, 0.6645, 0.9981], ["Ga", 0.8349, 0.1643, 0.0005], ["N", 0.1672, 0.6623, 0.014], ["N", 0.3329, 0.9945, 0.0143], ["N", 0.1657, 0.1635, 0.0142], ["N", 0.3315, 0.4942, 0.0138], ["N", 0.5013, 0.8304, 0.0138], ["N", 0.4999, 0.3287, 0.0136], ["N", 0.6665, 0.6615, 0.0132], ["N", 0.8339, 0.9958, 0.0131], ["N", 0.6691, 0.1658, 0.0143], ["N", 0.8352, 0.5005, 0.0136], ["N", 0.0002, 0.8274, 0.014], ["N", 0.0022, 0.3314, 0.0133], ["Ga", 0.1668, 0.6661, 0.0557], ["Ga", 0.3333, 0.999, 0.0558], ["Ga", 0.1662, 0.1667, 0.0557], ["Ga", 0.3327, 0.4989, 0.0554], ["Ga", 0.5004, 0.833, 0.0555], ["Ga", 0.5003, 0.3331, 0.0556], ["Ga", 0.667, 0.6659, 0.0552], ["Ga", 0.8334, 0.9993, 0.0553], ["Ga", 0.667, 0.1667, 0.0557], ["Ga", 0.834, 0.5007, 0.0554], ["Ga", 0.9998, 0.832, 0.0555], ["Ga", 0.0009, 0.3335, 0.0553], ["N", 0.0, 0.5, 0.0695], ["N", 0.1667, 0.8333, 0.0695], ["N", 0.0, 0.0, 0.0695], ["N", 0.1667, 0.3333, 0.0695], ["N", 0.3333, 0.6667, 0.0695], ["N", 0.3333, 0.1667, 0.0695], ["N", 0.5, 0.5, 0.0695], ["N", 0.6667, 0.8333, 0.0695], ["N", 0.5, 0.0, 0.0695], ["N", 0.6667, 0.3333, 0.0695], ["N", 0.8333, 0.6667, 0.0695], ["N", 0.8333, 0.1667, 0.0695], ["Ga", 0.0, 0.5, 0.1115], ["Ga", 0.1667, 0.8333, 0.1115], ["Ga", 0.0, 0.0, 0.1115], ["Ga", 0.1667, 0.3333, 0.1115], ["Ga", 0.3333, 0.6667, 0.1115], ["Ga", 0.3333, 0.1667, 0.1115], ["Ga", 0.5, 0.5, 0.1115], ["Ga", 0.6667, 0.8333, 0.1115], ["Ga", 0.5, 0.0, 0.1115], ["Ga", 0.6667, 0.3333, 0.1115], ["Ga", 0.8333, 0.6667, 0.1115], ["Ga", 0.8333, 0.1667, 0.1115], ["N", 0.1667, 0.6667, 0.1252], ["N", 0.3333, 1.0, 0.1252], ["N", 0.1667, 0.1667, 0.1252], ["N", 0.3333, 0.5, 0.1252], ["N", 0.5, 0.8333, 0.1252], ["N", 0.5, 0.3333, 0.1252], ["N", 0.6667, 0.6667, 0.1252], ["N", 0.8333, 1.0, 0.1252], ["N", 0.6667, 0.1667, 0.1252], ["N", 0.8333, 0.5, 0.1252], ["N", 0.0, 0.8333, 0.1252], ["N", 1.0, 0.3333, 0.1252], ["Ga", 0.1667, 0.6667, 0.1672], ["Ga", 0.3333, 1.0, 0.1672], ["Ga", 0.1667, 0.1667, 0.1672], ["Ga", 0.3333, 0.5, 0.1672], ["Ga", 0.5, 0.8333, 0.1672], ["Ga", 0.5, 0.3333, 0.1672], ["Ga", 0.6667, 0.6667, 0.1672], ["Ga", 0.8333, 1.0, 0.1672], ["Ga", 0.6667, 0.1667, 0.1672], ["Ga", 0.8333, 0.5, 0.1672], ["Ga", 0.0, 0.8333, 0.1672], ["Ga", 1.0, 0.3333, 0.1672], ["N", 0.0, 0.5, 0.1809], ["N", 0.1667, 0.8333, 0.1809], ["N", 0.0, 0.0, 0.1809], ["N", 0.1667, 0.3333, 0.1809], ["N", 0.3333, 0.6667, 0.1809], ["N", 0.3333, 0.1667, 0.1809], ["N", 0.5, 0.5, 0.1809], ["N", 0.6667, 0.8333, 0.1809], ["N", 0.5, 0.0, 0.1809], ["N", 0.6667, 0.3333, 0.1809], ["N", 0.8333, 0.6667, 0.1809], ["N", 0.8333, 0.1667, 0.1809], ["Ga", 0.0, 0.5, 0.2229], ["Ga", 0.1667, 0.8333, 0.2229], ["Ga", 0.0, 0.0, 0.2229], ["Ga", 0.1667, 0.3333, 0.2229], ["Ga", 0.3333, 0.6667, 0.2229], ["Ga", 0.3333, 0.1667, 0.2229], ["Ga", 0.5, 0.5, 0.2229], ["Ga", 0.6667, 0.8333, 0.2229], ["Ga", 0.5, 0.0, 0.2229], ["Ga", 0.6667, 0.3333, 0.2229], ["Ga", 0.8333, 0.6667, 0.2229], ["Ga", 0.8333, 0.1667, 0.2229], ["N", 0.1667, 0.6667, 0.2367], ["N", 0.3333, 1.0, 0.2367], ["N", 0.1667, 0.1667, 0.2367], ["N", 0.3333, 0.5, 0.2367], ["N", 0.5, 0.8333, 0.2367], ["N", 0.5, 0.3333, 0.2367], ["N", 0.6667, 0.6667, 0.2367], ["N", 0.8333, 1.0, 0.2367], ["N", 0.6667, 0.1667, 0.2367], ["N", 0.8333, 0.5, 0.2367], ["N", 0.0, 0.8333, 0.2367], ["N", 1.0, 0.3333, 0.2367], ["H", 0.3333, 1.0, 0.2585], ["H", 0.1667, 0.1667, 0.2585], ["H", 0.3333, 0.5, 0.2585], ["H", 0.5, 0.8333, 0.2585], ["H", 0.6667, 0.6667, 0.2585], ["H", 0.6667, 0.1667, 0.2585], ["H", 0.8333, 0.5, 0.2585], ["H", 0.0, 0.8333, 0.2585], ["H", 1.0, 0.3333, 0.2585], ["O", 0.5464, 0.4045, 0.8578], ["O", 0.3988, 0.5434, 0.8539], ["O", 0.0026, 0.4995, 0.9599], ["Sn", 0.4197, 0.0428, 0.8181], ["Sn", 0.0029, 0.3215, 0.9356], ["Sn", 0.3545, 0.3095, 0.9339], ["Sn", 0.4704, 0.819, 0.7315], ["O", 0.8328, 0.6623, 0.9576], ["O", 0.6463, 0.16, 0.6868], ["O", 0.4921, 0.5254, 0.6396], ["Sn", 0.6619, 0.1622, 0.9403], ["Hf", 0.5943, 0.2691, 0.8813], ["O", 0.4492, 0.8483, 0.8428], ["Hf", 0.3678, 0.3473, 0.8323], ["O", 0.3092, 0.6457, 0.6407], ["O", 0.6507, 0.3432, 0.6415], ["O", 0.2548, 0.6724, 0.8788], ["Sn", 0.5018, 0.1855, 0.6627], ["Hf", 0.9174, 0.2904, 0.8487], ["O", 0.841, 0.1467, 0.6431], ["O", 0.217, 0.0137, 0.7416], ["O", 0.026, 0.2815, 0.8922], ["O", 0.4795, 0.2502, 0.9159], ["O", 0.1893, 0.1397, 0.913], ["O", 0.015, 0.7282, 0.7606], ["Sn", 0.0286, 0.2408, 0.7816], ["O", 0.6888, 0.3421, 0.961], ["O", 0.0198, 0.6387, 0.9098], ["O", 0.6548, 0.2979, 0.74], ["O", 0.6017, 0.1069, 0.8006], ["O", 0.3324, 0.1483, 0.6416], ["O", 0.7178, 0.478, 0.9014], ["Sn", 0.3253, 0.4865, 0.6672], ["O", 0.9924, 0.5138, 0.6416], ["Hf", 0.229, 0.4665, 0.8808], ["Sn", 0.0231, 0.1829, 0.669], ["O", 0.1646, 0.4995, 0.9198], ["O", 0.449, 0.0843, 0.8599], ["O", 0.2736, 0.8686, 0.7999], ["O", 0.0547, 0.7408, 0.6916], ["O", 0.2641, 0.8939, 0.9091], ["O", 0.0929, 0.048, 0.6902], ["Sn", 0.8963, 0.6229, 0.7979], ["Sn", 0.3457, 0.4949, 0.7749], ["O", 0.7023, 0.5902, 0.7465], ["Sn", 0.8493, 0.9193, 0.8265], ["O", 0.5934, 0.0864, 0.901], ["O", 0.8441, 0.0496, 0.6925], ["O", 0.2125, 0.2726, 0.8616], ["Sn", 0.1503, 0.6651, 0.661], ["Sn", 0.4212, 0.9085, 0.883], ["Hf", 0.2183, 0.6977, 0.9287], ["O", 0.6834, 0.7588, 0.8519], ["O", 0.4976, 0.5286, 0.8035], ["O", 0.8298, 0.772, 0.6911], ["O", 0.1545, 0.8327, 0.6412], ["O", 0.9993, 0.0116, 0.6403], ["O", 0.8299, 0.3248, 0.9184], ["O", 0.6728, 0.9075, 0.7449], ["O", 0.1052, 0.4642, 0.8475], ["Sn", 0.0103, 0.8683, 0.6656], ["Sn", 0.6826, 0.5977, 0.8738], ["O", 0.0699, 0.1691, 0.7426], ["O", 0.4732, 0.4822, 0.9606], ["Sn", 0.1754, 0.9775, 0.937], ["O", 0.6652, 0.8043, 0.9599], ["O", 0.8752, 0.0187, 0.9123], ["O", 0.7453, 0.4339, 0.7927], ["Sn", 0.2308, 0.8579, 0.7581], ["O", 0.1499, 0.4307, 0.7588], ["Sn", 0.7356, 0.2623, 0.7778], ["Sn", 0.7882, 0.337, 0.7064], ["Sn", 0.8919, 0.6818, 0.7238], ["Sn", 0.6669, 0.6569, 0.6645], ["O", 0.6671, 0.83, 0.644], ["O", 0.5085, 0.5495, 0.6933], ["O", 0.8368, 0.1718, 0.9605], ["O", 0.3335, 0.6424, 0.8027], ["O", 0.8382, 0.6992, 0.6401], ["O", 0.2055, 0.3192, 0.6932], ["Sn", 0.6659, 0.9965, 0.6672], ["Sn", 0.0332, 0.7761, 0.8764], ["O", 0.4328, 0.243, 0.6988], ["O", 0.933, 0.0389, 0.7912], ["O", 0.047, 0.6039, 0.811], ["O", 0.2473, 0.6988, 0.7381], ["O", 0.1538, 0.3052, 0.9584], ["O", 0.164, 0.3367, 0.6407], ["Sn", 0.6938, 0.7532, 0.7669], ["O", 0.8546, 0.2057, 0.7523], ["O", 0.0021, 0.8644, 0.911], ["O", 0.0042, 0.9631, 0.9615], ["O", 0.6584, 0.8463, 0.8015], ["O", 0.5189, 0.8407, 0.6905], ["O", 0.1769, 0.8206, 0.9605], ["O", 0.4392, 0.7848, 0.9148], ["O", 0.3792, 0.36, 0.7453], ["Sn", 0.87, 0.0316, 0.7347], ["O", 0.518, 0.0168, 0.6423], ["O", 0.3392, 0.6633, 0.9612], ["O", 0.1945, 0.8359, 0.8519], ["O", 0.3862, 0.476, 0.9099], ["O", 0.4344, 0.96, 0.7472], ["O", 0.3092, 0.1466, 0.9622], ["O", 0.2188, 0.3288, 0.8006], ["Hf", 0.2355, 0.1715, 0.7211], ["O", 0.931, 0.5095, 0.7294], ["Sn", 0.8361, 0.849, 0.9343], ["Sn", 0.8461, 0.5097, 0.9345], ["Hf", 0.492, 0.6563, 0.9349], ["O", 0.8894, 0.0944, 0.8501], ["O", 0.3747, 0.1925, 0.8143], ["Sn", 0.0321, 0.1004, 0.8829], ["O", 0.8203, 0.7482, 0.8004], ["O", 0.6706, 0.6989, 0.9103], ["O", 0.4849, 0.6585, 0.751], ["O", 0.7284, 0.4853, 0.6964], ["O", 0.001, 0.9381, 0.8562], ["O", 0.8647, 0.6461, 0.8535], ["O", 0.7608, 0.3086, 0.8576], ["O", 0.9672, 0.3379, 0.6965], ["Hf", 0.2163, 0.6793, 0.8332], ["Sn", 0.5588, 0.4186, 0.7237], ["O", 0.8764, 0.8553, 0.7433], ["Sn", 0.1048, 0.4989, 0.724], ["Sn", 0.5092, 0.7054, 0.8274], ["O", 0.5122, 0.0114, 0.9617], ["O", 0.2276, 0.5804, 0.6896], ["O", 0.9063, 0.2912, 0.8054]]}, "structure_after_r2scan": {"lattice_angstrom": [[9.567, 5.524, 0.0], [-9.567, 5.524, 0.0], [0.0, 0.0, 46.603]], "sites_fractional": [["Ga", 0.9988, 0.5014, 0.6026], ["Ga", 0.1681, 0.8365, 0.6012], ["Ga", 0.9997, 0.002, 0.6008], ["Ga", 0.1662, 0.3346, 0.6006], ["Ga", 0.3327, 0.6658, 0.6015], ["Ga", 0.3347, 0.1673, 0.6034], ["Ga", 0.4984, 0.5001, 0.6003], ["Ga", 0.6683, 0.834, 0.6036], ["Ga", 0.5028, 0.0034, 0.6028], ["Ga", 0.6668, 0.3375, 0.6029], ["Ga", 0.8352, 0.6686, 0.6013], ["Ga", 0.8353, 0.1679, 0.6033], ["N", 0.1673, 0.669, 0.5882], ["N", 0.336, 0.0009, 0.5886], ["N", 0.1684, 0.1678, 0.5883], ["N", 0.3322, 0.5006, 0.5874], ["N", 0.5017, 0.8348, 0.5896], ["N", 0.4985, 0.3341, 0.588], ["N", 0.6671, 0.6688, 0.5885], ["N", 0.8315, 0.9998, 0.5884], ["N", 0.6699, 0.1702, 0.5891], ["N", 0.8332, 0.502, 0.5883], ["N", 0.0019, 0.8361, 0.588], ["N", 0.9985, 0.3342, 0.5885], ["Ga", 0.1665, 0.6668, 0.5464], ["Ga", 0.3341, 0.0004, 0.5466], ["Ga", 0.1677, 0.1669, 0.5465], ["Ga", 0.3331, 0.5001, 0.5458], ["Ga", 0.5006, 0.834, 0.547], ["Ga", 0.4997, 0.333, 0.5465], ["Ga", 0.6669, 0.6675, 0.5464], ["Ga", 0.8326, 1.0, 0.5466], ["Ga", 0.6675, 0.1675, 0.547], ["Ga", 0.833, 0.4999, 0.5466], ["Ga", 0.0003, 0.8337, 0.5461], ["Ga", 0.9992, 0.3332, 0.5466], ["N", 0.0, 0.5, 0.5326], ["N", 0.1667, 0.8333, 0.5326], ["N", 0.0, 0.0, 0.5326], ["N", 0.1667, 0.3333, 0.5326], ["N", 0.3333, 0.6667, 0.5326], ["N", 0.3333, 0.1667, 0.5326], ["N", 0.5, 0.5, 0.5326], ["N", 0.6667, 0.8333, 0.5326], ["N", 0.5, 0.0, 0.5326], ["N", 0.6667, 0.3333, 0.5326], ["N", 0.8333, 0.6667, 0.5326], ["N", 0.8333, 0.1667, 0.5326], ["Ga", 0.0, 0.5, 0.4906], ["Ga", 0.1667, 0.8333, 0.4906], ["Ga", 0.0, 0.0, 0.4906], ["Ga", 0.1667, 0.3333, 0.4906], ["Ga", 0.3333, 0.6667, 0.4906], ["Ga", 0.3333, 0.1667, 0.4906], ["Ga", 0.5, 0.5, 0.4906], ["Ga", 0.6667, 0.8333, 0.4906], ["Ga", 0.5, 0.0, 0.4906], ["Ga", 0.6667, 0.3333, 0.4906], ["Ga", 0.8333, 0.6667, 0.4906], ["Ga", 0.8333, 0.1667, 0.4906], ["N", 0.1667, 0.6667, 0.4769], ["N", 0.3333, 1.0, 0.4769], ["N", 0.1667, 0.1667, 0.4769], ["N", 0.3333, 0.5, 0.4769], ["N", 0.5, 0.8333, 0.4769], ["N", 0.5, 0.3333, 0.4769], ["N", 0.6667, 0.6667, 0.4769], ["N", 0.8333, 1.0, 0.4769], ["N", 0.6667, 0.1667, 0.4769], ["N", 0.8333, 0.5, 0.4769], ["N", 0.0, 0.8333, 0.4769], ["N", 1.0, 0.3333, 0.4769], ["Ga", 0.1667, 0.6667, 0.4349], ["Ga", 0.3333, 1.0, 0.4349], ["Ga", 0.1667, 0.1667, 0.4349], ["Ga", 0.3333, 0.5, 0.4349], ["Ga", 0.5, 0.8333, 0.4349], ["Ga", 0.5, 0.3333, 0.4349], ["Ga", 0.6667, 0.6667, 0.4349], ["Ga", 0.8333, 1.0, 0.4349], ["Ga", 0.6667, 0.1667, 0.4349], ["Ga", 0.8333, 0.5, 0.4349], ["Ga", 0.0, 0.8333, 0.4349], ["Ga", 1.0, 0.3333, 0.4349], ["N", 0.0, 0.5, 0.4211], ["N", 0.1667, 0.8333, 0.4211], ["N", 0.0, 0.0, 0.4211], ["N", 0.1667, 0.3333, 0.4211], ["N", 0.3333, 0.6667, 0.4211], ["N", 0.3333, 0.1667, 0.4211], ["N", 0.5, 0.5, 0.4211], ["N", 0.6667, 0.8333, 0.4211], ["N", 0.5, 0.0, 0.4211], ["N", 0.6667, 0.3333, 0.4211], ["N", 0.8333, 0.6667, 0.4211], ["N", 0.8333, 0.1667, 0.4211], ["Ga", 0.0, 0.5, 0.3791], ["Ga", 0.1667, 0.8333, 0.3791], ["Ga", 0.0, 0.0, 0.3791], ["Ga", 0.1667, 0.3333, 0.3791], ["Ga", 0.3333, 0.6667, 0.3791], ["Ga", 0.3333, 0.1667, 0.3791], ["Ga", 0.5, 0.5, 0.3791], ["Ga", 0.6667, 0.8333, 0.3791], ["Ga", 0.5, 0.0, 0.3791], ["Ga", 0.6667, 0.3333, 0.3791], ["Ga", 0.8333, 0.6667, 0.3791], ["Ga", 0.8333, 0.1667, 0.3791], ["N", 0.1667, 0.6667, 0.3654], ["N", 0.3333, 1.0, 0.3654], ["N", 0.1667, 0.1667, 0.3654], ["N", 0.3333, 0.5, 0.3654], ["N", 0.5, 0.8333, 0.3654], ["N", 0.5, 0.3333, 0.3654], ["N", 0.6667, 0.6667, 0.3654], ["N", 0.8333, 1.0, 0.3654], ["N", 0.6667, 0.1667, 0.3654], ["N", 0.8333, 0.5, 0.3654], ["N", 0.0, 0.8333, 0.3654], ["N", 1.0, 0.3333, 0.3654], ["H", 0.3333, 1.0, 0.3435], ["H", 0.1667, 0.1667, 0.3435], ["H", 0.3333, 0.5, 0.3435], ["H", 0.5, 0.8333, 0.3435], ["H", 0.6667, 0.6667, 0.3435], ["H", 0.6667, 0.1667, 0.3435], ["H", 0.8333, 0.5, 0.3435], ["H", 0.0, 0.8333, 0.3435], ["H", 1.0, 0.3333, 0.3435], ["Ga", 0.0001, 0.5002, 0.9993], ["Ga", 0.1659, 0.8287, 0.0004], ["Ga", 0.0029, 0.9987, 0.0001], ["Ga", 0.1623, 0.3293, 0.9978], ["Ga", 0.333, 0.6641, 0.0007], ["Ga", 0.3316, 0.1625, 0.0019], ["Ga", 0.4968, 0.4948, 0.0004], ["Ga", 0.6662, 0.8317, 0.9999], ["Ga", 0.5003, 0.0006, 0.0004], ["Ga", 0.6705, 0.3372, 0.0014], ["Ga", 0.8337, 0.6678, 0.9981], ["Ga", 0.8328, 0.1674, 0.9995], ["N", 0.1665, 0.6637, 0.0139], ["N", 0.3312, 0.996, 0.0143], ["N", 0.1655, 0.1662, 0.0139], ["N", 0.3298, 0.495, 0.0135], ["N", 0.5011, 0.8328, 0.0136], ["N", 0.4996, 0.3305, 0.0139], ["N", 0.6658, 0.6637, 0.0131], ["N", 0.8342, 0.9997, 0.0125], ["N", 0.6682, 0.1682, 0.0142], ["N", 0.837, 0.5051, 0.0137], ["N", 0.9995, 0.8304, 0.0138], ["N", 0.999, 0.3335, 0.0132], ["Ga", 0.1665, 0.6661, 0.0556], ["Ga", 0.333, 0.9992, 0.0559], ["Ga", 0.1661, 0.1671, 0.0556], ["Ga", 0.3322, 0.4987, 0.0553], ["Ga", 0.5003, 0.8334, 0.0555], ["Ga", 0.5, 0.3332, 0.0559], ["Ga", 0.667, 0.6662, 0.0552], ["Ga", 0.8336, 0.0002, 0.0551], ["Ga", 0.6671, 0.1669, 0.0557], ["Ga", 0.8346, 0.5017, 0.0555], ["Ga", 0.9996, 0.8325, 0.0555], ["Ga", 0.0003, 0.3337, 0.0551], ["N", 0.0, 0.5, 0.0695], ["N", 0.1667, 0.8333, 0.0695], ["N", 0.0, 0.0, 0.0695], ["N", 0.1667, 0.3333, 0.0695], ["N", 0.3333, 0.6667, 0.0695], ["N", 0.3333, 0.1667, 0.0695], ["N", 0.5, 0.5, 0.0695], ["N", 0.6667, 0.8333, 0.0695], ["N", 0.5, 0.0, 0.0695], ["N", 0.6667, 0.3333, 0.0695], ["N", 0.8333, 0.6667, 0.0695], ["N", 0.8333, 0.1667, 0.0695], ["Ga", 0.0, 0.5, 0.1115], ["Ga", 0.1667, 0.8333, 0.1115], ["Ga", 0.0, 0.0, 0.1115], ["Ga", 0.1667, 0.3333, 0.1115], ["Ga", 0.3333, 0.6667, 0.1115], ["Ga", 0.3333, 0.1667, 0.1115], ["Ga", 0.5, 0.5, 0.1115], ["Ga", 0.6667, 0.8333, 0.1115], ["Ga", 0.5, 0.0, 0.1115], ["Ga", 0.6667, 0.3333, 0.1115], ["Ga", 0.8333, 0.6667, 0.1115], ["Ga", 0.8333, 0.1667, 0.1115], ["N", 0.1667, 0.6667, 0.1252], ["N", 0.3333, 1.0, 0.1252], ["N", 0.1667, 0.1667, 0.1252], ["N", 0.3333, 0.5, 0.1252], ["N", 0.5, 0.8333, 0.1252], ["N", 0.5, 0.3333, 0.1252], ["N", 0.6667, 0.6667, 0.1252], ["N", 0.8333, 1.0, 0.1252], ["N", 0.6667, 0.1667, 0.1252], ["N", 0.8333, 0.5, 0.1252], ["N", 0.0, 0.8333, 0.1252], ["N", 1.0, 0.3333, 0.1252], ["Ga", 0.1667, 0.6667, 0.1672], ["Ga", 0.3333, 1.0, 0.1672], ["Ga", 0.1667, 0.1667, 0.1672], ["Ga", 0.3333, 0.5, 0.1672], ["Ga", 0.5, 0.8333, 0.1672], ["Ga", 0.5, 0.3333, 0.1672], ["Ga", 0.6667, 0.6667, 0.1672], ["Ga", 0.8333, 1.0, 0.1672], ["Ga", 0.6667, 0.1667, 0.1672], ["Ga", 0.8333, 0.5, 0.1672], ["Ga", 0.0, 0.8333, 0.1672], ["Ga", 1.0, 0.3333, 0.1672], ["N", 0.0, 0.5, 0.1809], ["N", 0.1667, 0.8333, 0.1809], ["N", 0.0, 0.0, 0.1809], ["N", 0.1667, 0.3333, 0.1809], ["N", 0.3333, 0.6667, 0.1809], ["N", 0.3333, 0.1667, 0.1809], ["N", 0.5, 0.5, 0.1809], ["N", 0.6667, 0.8333, 0.1809], ["N", 0.5, 0.0, 0.1809], ["N", 0.6667, 0.3333, 0.1809], ["N", 0.8333, 0.6667, 0.1809], ["N", 0.8333, 0.1667, 0.1809], ["Ga", 0.0, 0.5, 0.2229], ["Ga", 0.1667, 0.8333, 0.2229], ["Ga", 0.0, 0.0, 0.2229], ["Ga", 0.1667, 0.3333, 0.2229], ["Ga", 0.3333, 0.6667, 0.2229], ["Ga", 0.3333, 0.1667, 0.2229], ["Ga", 0.5, 0.5, 0.2229], ["Ga", 0.6667, 0.8333, 0.2229], ["Ga", 0.5, 0.0, 0.2229], ["Ga", 0.6667, 0.3333, 0.2229], ["Ga", 0.8333, 0.6667, 0.2229], ["Ga", 0.8333, 0.1667, 0.2229], ["N", 0.1667, 0.6667, 0.2367], ["N", 0.3333, 1.0, 0.2367], ["N", 0.1667, 0.1667, 0.2367], ["N", 0.3333, 0.5, 0.2367], ["N", 0.5, 0.8333, 0.2367], ["N", 0.5, 0.3333, 0.2367], ["N", 0.6667, 0.6667, 0.2367], ["N", 0.8333, 1.0, 0.2367], ["N", 0.6667, 0.1667, 0.2367], ["N", 0.8333, 0.5, 0.2367], ["N", 0.0, 0.8333, 0.2367], ["N", 1.0, 0.3333, 0.2367], ["H", 0.3333, 1.0, 0.2585], ["H", 0.1667, 0.1667, 0.2585], ["H", 0.3333, 0.5, 0.2585], ["H", 0.5, 0.8333, 0.2585], ["H", 0.6667, 0.6667, 0.2585], ["H", 0.6667, 0.1667, 0.2585], ["H", 0.8333, 0.5, 0.2585], ["H", 0.0, 0.8333, 0.2585], ["H", 1.0, 0.3333, 0.2585], ["O", 0.5522, 0.397, 0.8576], ["O", 0.4376, 0.558, 0.8577], ["O", 0.0033, 0.5059, 0.9586], ["Sn", 0.428, 0.0432, 0.8202], ["Sn", 0.9956, 0.3227, 0.9345], ["Sn", 0.3783, 0.3106, 0.9331], ["Sn", 0.4724, 0.8302, 0.7325], ["O", 0.8345, 0.6719, 0.9572], ["O", 0.6535, 0.1671, 0.688], ["O", 0.4936, 0.5281, 0.6398], ["Sn", 0.6466, 0.1749, 0.9404], ["Hf", 0.6248, 0.2825, 0.8811], ["O", 0.4533, 0.8598, 0.8437], ["Hf", 0.3789, 0.3469, 0.8317], ["O", 0.3094, 0.6439, 0.641], ["O", 0.6538, 0.352, 0.6414], ["O", 0.2587, 0.6699, 0.878], ["Sn", 0.511, 0.1942, 0.6632], ["Hf", 0.9388, 0.305, 0.8473], ["O", 0.8472, 0.1476, 0.6431], ["O", 0.2176, 0.0165, 0.7421], ["O", 0.0334, 0.2903, 0.8908], ["O", 0.507, 0.2442, 0.9189], ["O", 0.2076, 0.1459, 0.9118], ["O", 0.0156, 0.7331, 0.7643], ["Sn", 0.0398, 0.2513, 0.7806], ["O", 0.694, 0.3574, 0.9622], ["O", 0.0203, 0.6431, 0.9085], ["O", 0.6464, 0.2965, 0.7429], ["O", 0.6127, 0.1136, 0.8034], ["O", 0.3397, 0.1534, 0.6422], ["O", 0.7147, 0.4907, 0.9011], ["Sn", 0.3266, 0.487, 0.6674], ["O", 0.995, 0.5121, 0.6414], ["Hf", 0.2425, 0.4732, 0.8815], ["Sn", 0.0296, 0.1766, 0.6678], ["O", 0.1681, 0.5009, 0.9195], ["O", 0.4629, 0.0979, 0.8613], ["O", 0.273, 0.871, 0.8023], ["O", 0.053, 0.7331, 0.6929], ["O", 0.2782, 0.9012, 0.9118], ["O", 0.0968, 0.0441, 0.6906], ["Sn", 0.8913, 0.6283, 0.8022], ["Sn", 0.3518, 0.5022, 0.7755], ["O", 0.7006, 0.5944, 0.7478], ["Sn", 0.8516, 0.9299, 0.8258], ["O", 0.6092, 0.088, 0.9008], ["O", 0.8529, 0.0596, 0.6932], ["O", 0.2248, 0.2793, 0.8613], ["Sn", 0.1501, 0.6601, 0.6617], ["Sn", 0.4305, 0.9201, 0.8848], ["Hf", 0.2168, 0.6987, 0.9291], ["O", 0.6918, 0.7798, 0.8521], ["O", 0.5031, 0.5346, 0.8041], ["O", 0.8305, 0.7697, 0.6919], ["O", 0.1542, 0.829, 0.6421], ["O", 0.0026, 0.0079, 0.6407], ["O", 0.8199, 0.3334, 0.9167], ["O", 0.6758, 0.9155, 0.745], ["O", 0.1323, 0.4676, 0.8453], ["Sn", 0.0101, 0.8619, 0.6665], ["Sn", 0.6611, 0.6002, 0.8734], ["O", 0.0737, 0.1781, 0.7421], ["O", 0.4765, 0.4822, 0.9607], ["Sn", 0.1774, 0.9797, 0.9371], ["O", 0.6672, 0.8104, 0.9598], ["O", 0.8902, 0.033, 0.9119], ["O", 0.746, 0.4395, 0.7946], ["Sn", 0.2303, 0.8641, 0.7604], ["O", 0.1573, 0.4415, 0.7592], ["Sn", 0.7379, 0.2691, 0.7796], ["Sn", 0.7922, 0.3305, 0.7121], ["Sn", 0.8921, 0.6795, 0.726], ["Sn", 0.6677, 0.6614, 0.6647], ["O", 0.6688, 0.8342, 0.6449], ["O", 0.5112, 0.5516, 0.6936], ["O", 0.8259, 0.1808, 0.9594], ["O", 0.3373, 0.6458, 0.8047], ["O", 0.8379, 0.6998, 0.6405], ["O", 0.2079, 0.3149, 0.6922], ["Sn", 0.6724, 0.005, 0.6679], ["Sn", 0.0227, 0.7753, 0.8749], ["O", 0.4367, 0.2454, 0.6994], ["O", 0.9281, 0.0483, 0.7891], ["O", 0.0347, 0.6081, 0.8196], ["O", 0.2484, 0.7112, 0.7384], ["O", 0.1363, 0.3021, 0.9588], ["O", 0.1667, 0.3366, 0.6404], ["Sn", 0.6951, 0.7599, 0.7669], ["O", 0.847, 0.217, 0.7495], ["O", 0.0056, 0.8707, 0.9101], ["O", 0.0076, 0.9688, 0.961], ["O", 0.6579, 0.8534, 0.8011], ["O", 0.5225, 0.8531, 0.6917], ["O", 0.1702, 0.8186, 0.9606], ["O", 0.4385, 0.7813, 0.9144], ["O", 0.3812, 0.3657, 0.7454], ["Sn", 0.8735, 0.0373, 0.7356], ["O", 0.526, 0.0253, 0.6428], ["O", 0.3396, 0.6654, 0.9614], ["O", 0.2013, 0.8452, 0.8555], ["O", 0.3956, 0.4738, 0.9103], ["O", 0.4369, 0.9656, 0.7513], ["O", 0.3132, 0.1505, 0.9622], ["O", 0.2268, 0.3311, 0.8002], ["Hf", 0.2397, 0.175, 0.721], ["O", 0.9302, 0.5109, 0.7352], ["Sn", 0.84, 0.8584, 0.9338], ["Sn", 0.8463, 0.5201, 0.9341], ["Hf", 0.4945, 0.66, 0.9359], ["O", 0.9041, 0.1077, 0.8484], ["O", 0.3781, 0.1894, 0.8139], ["Sn", 0.0446, 0.1092, 0.8823], ["O", 0.8247, 0.7615, 0.8003], ["O", 0.6714, 0.7105, 0.91], ["O", 0.4851, 0.6673, 0.7516], ["O", 0.7355, 0.4833, 0.6995], ["O", 0.0046, 0.9443, 0.855], ["O", 0.849, 0.6501, 0.8528], ["O", 0.7839, 0.3265, 0.8562], ["O", 0.9754, 0.3588, 0.6975], ["Hf", 0.2212, 0.6887, 0.8348], ["Sn", 0.5625, 0.4206, 0.7247], ["O", 0.8779, 0.8592, 0.7433], ["Sn", 0.1073, 0.5126, 0.7252], ["Sn", 0.5151, 0.7162, 0.8283], ["O", 0.5062, 0.017, 0.9619], ["O", 0.2363, 0.5856, 0.6909], ["O", 0.9181, 0.3032, 0.8036]]}, "definitions": "The barrier for holes is the channel's valence edge less the insulator's, and that for electrons is the insulator's conduction edge less the channel's. By our own rule, the glass's valence edge passes over one filled level for every 20 anions, which in oxides usually puts it 0.2 to 0.7 eV under the highest, and with nitrogen can put it further. Its conduction edge passes over up to as many empty levels that are spread over fewer than ten atoms.", "run_times": ["r²SCAN and HSE06 on the channel's crystal (4 atoms): 11 s on 16 vCPUs (Intel Xeon).", "melt, quench and vibrations of the glass with PET-MAD, 6 runs (105 atoms): 2,421 to 2,535 s each on 4 vCPUs (AMD EPYC).", "r²SCAN relaxation of the glass in the DFT code, 6 runs (105 atoms): 154 to 639 s each on 16 vCPUs (AMD EPYC, Intel Xeon).", "levels of the glass in the DFT code, once with HSE06 and twice with dielectric-dependent PBE0, 6 runs (105 atoms): 308 to 719 s each on 16 vCPUs (AMD EPYC, Intel Xeon).", "melt and quench of the insulator on the channel with PET-MAD, 10 runs (297 atoms): 724 to 1,535 s each on 16 vCPUs (AMD EPYC, Intel Xeon).", "r²SCAN relaxation of the stack in the DFT code, 10 runs (387 atoms): 436 to 2,059 s each on 16 vCPUs (AMD EPYC, Intel Xeon)."]}